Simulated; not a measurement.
{"formula": "Ca2(Se2O5)(SeO3)", "space_group": "P-1", "property": "point defect", "of": {"defect": "Cl on O's site", "site": ["O", "2i", 0.2486, 0.0731, 0.9628]}, "method": {"name": "HSE06 supercell at one k-point, with the atoms held where r²SCAN left them after a search in PBEsol, and corrected for its size", "program": "VASP 6.6.1, with our DFT code for the band gap and the permittivities, and pydefect 0.10.1 for the correction"}, "notes": ["Only the nearest neighbours are listed, so longer bonds may be left out.", "The remaining notes are on the crystal's structure and ground state.", "The gap in r²SCAN is typically 20 to 30% too narrow, by our tests."], "caution": "Some of these results are doubtful; see the notes after them.", "structure": {"cell": {"a": 5.521, "b": 8.255, "c": 8.725, "alpha": 92.8, "beta": 95.91, "gamma": 97.33}, "sites": [["Ca", "2i", 0.2079, 0.3392, 0.0381], ["Ca", "2i", 0.258, 0.5442, 0.6525], ["Se", "2i", 0.225, 0.1774, 0.4207], ["Se", "2i", 0.2734, 0.9435, 0.8177], ["Se", "2i", 0.3242, 0.6899, 0.2396], ["O", "2i", 0.0054, 0.0222, 0.3112], ["O", "2i", 0.0484, 0.3147, 0.4782], ["O", "2i", 0.0484, 0.5733, 0.1788], ["O", "2i", 0.1819, 0.7547, 0.8702], ["O", "2i", 0.2486, 0.0731, 0.9628], ["O", "2i", 0.3674, 0.2668, 0.2798], ["O", "2i", 0.4114, 0.6267, 0.4159], ["O", "2i", 0.4903, 0.4178, 0.86]], "relaxed_in": "r²SCAN", "starting_structure": "a calculated one from the Materials Project"}, "values": {"host_band_gap_eV": 4.92, "stable_charges": [1, 0, -1], "transition_levels": [{"charges": "+1/0", "above_valence_band_eV": 2.42, "below_conduction_band_eV": 2.51}, {"charges": "0/-1", "above_valence_band_eV": 3.02, "below_conduction_band_eV": 1.9}]}, "ground_state": {"method": "r²SCAN", "program": "our DFT code", "energy_above_hull_meV_per_atom": 0, "magnetic_order": "none"}, "notes_on_the_results": {"notes": ["Charges from +1 to −1 were calculated, in a supercell of 78 atoms whose images lie 10.5 Å apart. There, at one mean-value k-point, away from Γ, VASP relaxed 13 defect structures with PBEsol, and then, with r²SCAN, the best at each charge that the defect held. A relaxation stops, often at its first step in the second functional, once it is predicted to gain under 4 meV more in the first or 8 meV in the second, and that gain is counted. One that runs out of steps may have up to 50 meV left. The size correction (after Kumagai and Oba) uses a static permittivity of 6.0 to 11.7 by axis. Of three sites it is on the one that is lowest at a charge of +1, by 0.30 and 0.63 eV in PBEsol. Its other charges were started only there, and on another site its levels may differ. Of the eight sites that O has, only three were calculated.", "VASP then ran HSE06 on three of the defect's structures and on the perfect cell, with the atoms held. Those are the states that were stable in r²SCAN or might become so, and the hybrid hasn't tested any other charge. The valence-band top is the perfect cell's highest level, moved by r²SCAN's step from its k-point to the true top, and the gap of 4.9 eV is HSE06's by our DFT code.", "As the Fermi level rises through the gap, the defect's charge goes from +1 to 0, then −1. (+1/0) lies 2.42 eV above the valence-band top and 2.51 eV below the conduction-band bottom. (0/−1) lies 3.02 eV above the valence-band top and 1.90 eV below the conduction-band bottom.", "Counting from the valence-band top, the study from r²SCAN's energies, in the same gap, has (+1/0) at 2.36 eV; (0/−1) at 3.01 eV.", "At a charge of +1, it has 1 Se at 2.23 Å and 1 Ca at 2.71 Å, where O had 1 Se at 1.65 Å and 1 Ca at 2.31 Å, and lies 0.5 Å off the site. At a charge of 0, with one unpaired electron and 57% of the atoms' spin on one Se, it has 1 Ca at 2.61 Å, 2 Se at 2.66 to 2.80 Å and 4 O at 2.91 to 3.12 Å, where O had 1 Se at 1.65 Å, 1 Ca at 2.31 Å and 4 O at 2.68 to 3.18 Å, and lies 0.5 Å off the site, and one Se atom has moved 0.8 Å away from the defect's site. At a charge of −1, it has 2 Se at 2.56 to 3.05 Å, 1 Ca at 2.63 Å and 4 O at 2.83 to 3.10 Å, where O had 1 Se at 1.65 Å, 1 Ca at 2.31 Å and 3 O at 2.68 to 3.18 Å, and lies 0.8 Å off the site, and one Se atom has moved 1.0 Å away from the defect's site.", "HSE06 often makes so wide a gap too narrow, by a few tenths of an eV or, in the widest, by over 2 eV, so levels may lie further from one edge or both than is given, and one just inside the true gap may be missed."], "on_the_method": {"known_error": "Twenty donors' levels were 0.13 eV from measured ones on average, but the eight deeper than 0.1 eV were 0.3 off and the worst 1.2."}}, "run_times": {"this_property": ["Our DFT code, r²SCAN single point (26 atoms, 24 k-points): 18 s on 4 vCPUs (AMD EPYC).", "Our DFT code, HSE06 single point with band energies (26 atoms, 18 k-points, bands at 2 k-points): 3.3 min on 16 vCPUs (AMD EPYC).", "Our DFT code, r²SCAN single point with band energies (26 atoms, 64 k-points, bands at 4 k-points): 13 s on 16 vCPUs (AMD EPYC).", "Our DFT code, r²SCAN DFPT Γ-point phonons, permittivity and Born charges with their ground state (26 atoms, 24 k-points, further k-points of its own for the field's response): 90 s on 16 vCPUs (AMD EPYC).", "pydefect, finite-size charge corrections, 14 runs: 2 to 3 s each on 4 vCPUs (AMD EPYC), summing to 36 s.", "Its runs, timed or not, include those on the perfect crystal, and the semilocal search for the defect's structures."]}}